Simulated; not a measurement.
{"formula": "Sm(IO3)3", "space_group": "P2_1/c", "property": "band gap", "method": {"name": "HSE06, without phonons or spin–orbit coupling, but for the values that name the coupling", "program": "our DFT code", "known_error": "In our tests on crystals other than halides to which it gave 4 to 6 eV, HSE06 missed 14 measured band gaps by 0.4 eV on average, nearly always too narrow, and 28 edges of absorption by as much, either way."}, "notes": ["HSE06's band edges were sought on its k-mesh, at points where the ground state's bands lie at or near their edges, and where its own levels pointed to a narrower gap. So a place that symmetry doesn't fix is usually taken from those bands, and is only rough.", "Real 4f levels can lie within the gap, and absorb light below it.", "Coordinates of k are in the reciprocal axes of the conventional cell.", "The remaining notes are on the crystal's structure and ground state.", "Sm is calculated as trivalent, with its 4f electrons held in the core, so their moment and levels are left out. Its PAW file is pslibrary's, regenerated with an added f projector that was set by agreement with VASP.", "Sm's empty 4f level may really lie below the conduction band, and narrow the gap.", "The ground state's values with spin–orbit coupling are our DFT code's without it, plus the changes that VASP finds in r²SCAN, since our DFT code can't add it with our PAW files that hold 4f electrons in the core."], "values": {"band_gap_eV": 4.99, "gap_type": "indirect", "valence_top_at": "zone-boundary point k = (0.5, 0, 0)", "conduction_bottom_at": "near k = (0.36, 0.4, −0.22)", "least_direct_gap_eV": 5.04, "least_direct_gap_at": "zone-boundary point k = (0.5, 0, 0)", "band_gap_with_spin_orbit_eV": 4.95, "least_direct_gap_with_spin_orbit_eV": 4.99}, "structure": {"cell": {"a": 7.205, "b": 8.596, "c": 13.499, "beta": 99.6}, "sites": [["Sm", "4e", 0.1736, 0.2433, 0.1444], ["I", "4e", 0.1692, 0.7061, 0.112], ["I", "4e", 0.2681, 0.0223, 0.8904], ["I", "4e", 0.3282, 0.544, 0.8578], ["O", "4e", 0.0224, 0.5232, 0.3873], ["O", "4e", 0.0283, 0.1691, 0.4864], ["O", "4e", 0.1478, 0.6919, 0.825], ["O", "4e", 0.1586, 0.5274, 0.1824], ["O", "4e", 0.233, 0.2086, 0.8256], ["O", "4e", 0.3207, 0.0792, 0.0205], ["O", "4e", 0.338, 0.0285, 0.2327], ["O", "4e", 0.3627, 0.6641, 0.0466], ["O", "4e", 0.4745, 0.1727, 0.6354]], "relaxed_in": "r²SCAN", "starting_structure": "a calculated one from the Materials Project"}, "ground_state": {"method": "r²SCAN", "program": "our DFT code", "energy_above_hull_meV_per_atom": 6, "band_gap_eV": 4.06, "band_gap_with_spin_orbit_eV": 4.02, "magnetic_order_without_4f_moments": "none"}, "notes_on_the_results": {"notes": ["The gap with spin–orbit coupling is HSE06's, less the 0.04 eV that the coupling takes from the gap in VASP's r²SCAN on this structure. That is only an estimate. The least direct gap with it is estimated in the same way. The coupling can't be added in our DFT code, since our PAW files with 4f electrons in the core are only scalar-relativistic.", "The remaining notes are on the crystal's structure and ground state.", "The crystal lies 6 meV per atom above another structure of this formula, one built by analogy with a form of PrI₃O₉, in space group P2_1/c too but with its atoms arranged differently."]}, "run_times": {"this_property": ["Our DFT code, HSE06 single point with band energies (52 atoms, 8 k-points, bands at 5 k-points): 7.7 min on 32 vCPUs (Intel Xeon)."]}}